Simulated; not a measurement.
{"formula": "Zr3AlN", "space_group": "Cmcm", "property": "surface energy and work function", "of": {"face": "(0 0 1)", "terminations": ["Zr, with N at 0.38 Å beneath it as cut", "ZrAl, with Zr at 1.87 Å beneath it as cut"]}, "method": {"name": "r²SCAN on a slab", "program": "dft", "known_error": "In our r²SCAN tests, work functions were 0.2 eV too low on average and up to 0.7 (37 faces of 16 crystals), and five elements' mean surface energies within 21% of measurement; compounds' are untested."}, "notes": ["The surface stress is rough: in our test on one face of a metal, it went from 0.8 to 1.9 N/m with the mesh and the thickness.", "The cut breaks 25.7 Zr–Zr (3.20 to 3.74 Å), 15.4 Zr–Al (2.91 to 2.98 Å) and 5.1 Zr–N (2.31 Å) bonds per nm², for the two new faces together.", "The slab's two sides differ, so its energy and stress are their means, and any pair of numbers is in the order of the terminations.", "The slab is bare and stoichiometric. A learned potential (PET-OMat) chose its cut and starting positions, from which r²SCAN relaxed it, with its middle held. A reconstruction may have been missed, and no other thickness was tried."], "structure": {"cell": {"a": 3.37, "b": 11.539, "c": 8.996}, "sites": [["Zr", "4c", 0, 0.0451, 0.25], ["Zr", "8f", 0, 0.3733, 0.0423], ["Al", "4c", 0, 0.7474, 0.25], ["N", "4a", 0, 0, 0]], "relaxed_in": "r²SCAN", "starting_structure": "a calculated one from the Materials Project", "slab": {"atoms": 20, "thickness_A": 18.0, "surface_cell": {"a": 3.37, "b": 6.01, "gamma": 73.7}}}, "values": {"mean_surface_energy_J_per_m2": 1.98, "work_function_eV": [3.48, 3.87], "mean_tensile_surface_stress_averaged_over_directions_N_per_m": 2.9, "outer_atoms_move_out_from_slab_middle_A": [{"Zr": -0.08}, {"Zr": -0.12, "Al": 0.08}]}, "ground_state": {"method": "r²SCAN", "program": "dft", "energy_above_hull_meV_per_atom": 0, "magnetic_order": "none"}, "run_times": {"this_property": ["The learned potential PET-OMat, screening and relaxations of candidate slabs, 3 runs (at most 112 atoms): from 31 s (1 face) to 3.2 min (14 faces) on 16 vCPUs (AMD EPYC), summing to 4.9 min.", "r²SCAN relaxation in a fixed cell, 4 runs (cell with vacuum): from 2.1 min (30 atoms, 55 k-points, 5 steps) to 5.2 min (50 atoms, 25 k-points, 6 steps) on 16 vCPUs (AMD EPYC), summing to 12 min.", "r²SCAN single point, 7 runs: from 19 s (10 atoms, 1,456 k-points) to 1.7 min (50 atoms, 56 k-points, cell with vacuum) on 16 vCPUs, summing to 5.0 min.", "Together these used 5.8 vCPU-hours.", "These runs were for 4 cuts of its faces together."]}}